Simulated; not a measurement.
{"formula": "Cs5U2S4ICl8", "space_group": "Immm", "property": "electric field gradients and quadrupole couplings", "method": {"name": "r²SCAN+rVV10", "program": "dft", "known_error": "In our tests on 74 crystals, none a known magnet or with a U, 83 quadrupole couplings lay typically 10% from the measured ones, but small ones can be far off, and in four salts with nearly degenerate d orbitals Fe's Mössbauer splittings were mostly 1.6 to 3 times too large."}, "notes": ["The gradients are for atoms at rest. Vzz is the tensor's principal value of largest size. A coupling is the size of eQVzz/h, for the isotope's tabulated quadrupole moment Q (Stone, IAEA, INDC(NDS)-0833, 2021). A site's number counts its element's sites in the structure's order.", "Spin–orbit coupling is left out, which can move the gradients at and beside U and I. In our tests it moved some heavy elements' by next to nothing, and Bi's in Bi₂Se₃ by over half.", "The remaining notes are on the crystal's structure and ground state.", "A partly filled 5f shell has several states in r²SCAN, and a calculation can end in one that is up to 0.1 eV per atom above the lowest, with another gap and another ranking of the magnetic orders.", "The ground state's moments on uranium are the spins alone, without the orbital moments that spin–orbit coupling brings. The real moments on uranium, and their order, may be quite different, or they may vanish.", "r²SCAN puts the filled 5f levels of uranium too high and the empty ones too low, so the real gap may be much wider than r²SCAN's, as it was by 1.5 to 2 eV in our tests of three dioxides.", "The ground state leaves out spin–orbit coupling, which may narrow its gap.", "r²SCAN+rVV10 can choose the wrong magnetic order, or give one to a crystal that really has none."], "caution": "Some of these results are doubtful; see the notes after them.", "values": {"sites": {"Cs1": {"Vzz_1e21_V_per_m2": -1.13, "asymmetry": 0.87, "isotope": "133Cs", "quadrupole_coupling_size_MHz": 0.094, "highest_NQR_line_MHz": 0.018}, "Cs2": {"Vzz_1e21_V_per_m2": -3.88, "asymmetry": 0.07, "isotope": "133Cs", "quadrupole_coupling_size_MHz": 0.322, "highest_NQR_line_MHz": 0.069}, "U": {"Vzz_1e21_V_per_m2": null}, "S": {"Vzz_1e21_V_per_m2": 23.3, "asymmetry": 0.05, "isotope": "33S", "quadrupole_coupling_size_MHz": 39.0, "highest_NQR_line_MHz": 19.5}, "I": {"Vzz_1e21_V_per_m2": -0.68, "asymmetry": 0.43, "isotope": "127I", "quadrupole_coupling_size_MHz": 11.3, "highest_NQR_line_MHz": 3.28}, "Cl1": {"Vzz_1e21_V_per_m2": 4.4, "asymmetry": 0.13, "Vzz_axis": "towards a neighbouring U", "isotope": "35Cl", "quadrupole_coupling_size_MHz": 8.68, "highest_NQR_line_MHz": 4.35}, "Cl2": {"Vzz_1e21_V_per_m2": 3.01, "asymmetry": 0.36, "Vzz_axis": "towards a neighbouring U", "isotope": "35Cl", "quadrupole_coupling_size_MHz": 5.94, "highest_NQR_line_MHz": 3.04}}}, "structure": {"cell": {"a": 7.429, "b": 10.465, "c": 17.278}, "sites": [["Cs", "2a", 0, 0, 0], ["Cs", "8l", 0, 0.2624, 0.3366], ["U", "4j", 0.5, 0, 0.3914], ["S", "8n", 0.2445, 0.4014, 0], ["I", "2b", 0, 0.5, 0.5], ["Cl", "8l", 0, 0.241, 0.1384], ["Cl", "8m", 0.2551, 0, 0.2782]], "relaxed_in": "r²SCAN+rVV10", "starting_structure": "a calculated one from the Materials Project"}, "ground_state": {"method": "r²SCAN+rVV10", "program": "dft", "energy_above_hull_meV_per_atom": 0, "magnetic_order": "antiferromagnetic"}, "notes_on_the_results": {"notes": ["In 10²¹ V/m², Vzz comes out as −17.8 (asymmetry 0.46) at U. That isn't given as a value, since the f shell may be partly filled, and this calculation can't be relied on for which of its orbitals are filled.", "By Löwdin's projections, Cl1's p orbital along the axis of Vzz holds 1.75 electrons, and the two across it 1.83 each on average; Cl2's p orbital along the axis of Vzz holds 1.74 electrons, and the two across it 1.80 each on average. These counts move charge from anions to cations, so they compare only between sites with like neighbours, and to about 0.03 electron. In our tests an imbalance of under 0.2 electron followed the gradient poorly.", "The gradients are those of the magnetic state, whose order, uneven filling of the orbitals or slight distortion can give a site a gradient or an asymmetry that the structure's symmetry forbids. Where it makes a site's atoms differ, the largest is given. Vzz runs from −17.8 to −16.5 at U. An NQR line leaves out the hyperfine field of that order, which would split it.", "Where the asymmetry is near 1, Vzz's sign and axis say little."]}, "run_times": {"this_property": ["r²SCAN+rVV10 single point with electric field gradients (80 atoms, 24 k-points, spin-polarised): 29 min on 32 vCPUs (AMD EPYC).", "r²SCAN+rVV10 single point (80 atoms, 24 k-points, spin-polarised): 26 min on 32 vCPUs (AMD EPYC).", "Together these used 29 vCPU-hours."]}}